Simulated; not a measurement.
{"formula": "Cu2As2O7", "space_group": "C2/m", "property": "magnetic ground state among collinear orders", "method": {"name": "r²SCAN+U (U = 3 eV on Cu)", "program": "dft", "known_error": "It can choose the wrong order, or give one to a crystal that really has none, and on three antiferromagnets of divalent Cu in our tests, r²SCAN with a U made the strongest coupling 1.3 to 1.9 times the measured one. Its competing phases and elements may have used any of our builds. Put on one zero, their energies agreed within 0.13 meV per atom in nine of ten, but about one magnetic run in fifty ended in another state."}, "notes": ["The moments are spins alone, and a site's is that within a sphere whose radius is about 0.4 of its atom's shortest bond.", "A label such as O3 counts that element's sites, in the structure's order.", "A crystal with this formula and space group has been made, but this one began from another, predicted structure, and needn't have the same arrangement of atoms.", "In our tests on ten oxides and oxychlorides of divalent Cu, the gap in r²SCAN with a U missed measured ones by 0.4 eV on average, and was from 1.0 too narrow to 0.4 too wide."], "caution": "Some of these results are doubtful; see the notes after them.", "values": {"magnetic_order": "antiferromagnetic", "kind_of_order_is_decided_in_this_method": true, "net_moment_μB_per_formula_unit": 0.0, "site_moments_μB": {"Cu": [0.75, -0.75], "O3": [0.04, -0.04]}, "list_of_orders": [{"order": "the ground state's order (spins opposed in all of the Cu–Cu pairs at 3.26 Å, all at 3.30 Å and none at 4.83 Å)", "energy_meV_per_magnetic_atom": -13.9}, {"order": "spins opposed in all of the Cu–Cu pairs at 3.26 Å, all at 3.30 Å and all at 4.83 Å", "energy_meV_per_magnetic_atom": -12.8}, {"order": "spins opposed in all of the Cu–Cu pairs at 3.26 Å, none at 3.30 Å and all at 4.83 Å", "energy_meV_per_magnetic_atom": -10.3}, {"order": "spins opposed in all of the Cu–Cu pairs at 3.26 Å, none at 3.30 Å and none at 4.83 Å", "energy_meV_per_magnetic_atom": -9.4}, {"order": "parallel spins", "energy_meV_per_magnetic_atom": 0}]}, "structure": {"cell": {"a": 6.167, "b": 8.682, "c": 4.834, "beta": 96.44}, "sites": [["Cu", "4g", 0, 0.3101, 0], ["As", "4i", 0.2567, 0, 0.3959], ["O", "2c", 0, 0, 0.5], ["O", "4i", 0.4038, 0, 0.7173], ["O", "8j", 0.2496, 0.1675, 0.2138]], "relaxed_in": "r²SCAN+U (U = 3 eV on Cu)", "starting_structure": "a calculated one from the Alexandria database"}, "ground_state": {"method": "r²SCAN+U", "program": "dft", "energy_above_hull_meV_per_atom": 55}, "notes_on_the_results": {"notes": ["By their coarse meshes of k-points, the list's energies can be several meV off.", "Started from a learned potential's guess instead, DFT relaxes the crystal into another form, with space group C2/m and 12.26 Å³ per atom, which is 41 meV per atom lower. That form is antiferromagnetic, with moments of up to 0.74 μB within atomic spheres.", "Another structure of this formula, a measured one (COD 4505377) in space group C2/c, lies 52 meV per atom below the crystal.", "Spins are opposed in all of the Cu–Cu pairs at 3.26 Å and in all at 3.30 Å. The spins form alternating (110) layers, 1.9 to 3.1 Å apart.", "This is the lowest state found from 13 collinear starts. The list's distances and energies, per Cu, are from rougher runs with fewer k-points, on the structure relaxed from parallel spins. With the full k-points, and relaxed only where that promised a gain, this state lies 13.9 meV per Cu below parallel spins. Relaxing this order promised next to no gain, so its structure is the one to which the parallel start relaxed. The list leaves out further states, from −8.5 up.", "The electrons with a U may settle in several states, and this is the lowest that a search found in this cell."]}}